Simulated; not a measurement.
{"formula": "PbSe", "space_group": "Fm-3m", "property": "a dopant's or impurity's charge states, levels and formation energy", "of": {"defect": "interstitial Ni"}, "series": ["Guests between the atoms in PbSe (Fm-3m)", "Ni between the atoms in different crystals"], "results": {"r²SCAN+rVV10": {"method": {"name": "r²SCAN+rVV10 supercell at one k-point, searched from several starting structures in PBEsol, corrected for its size, and set against HSE06's band edges, with the energies of the states that are stable or nearly so from a larger supercell of 128 atoms at four k-points", "program": "VASP 6.6.1 for the supercells and the alignment of the band edges, and our DFT code for the host's permittivities, gap in HSE06 and competing phases, with our own scripts for the search, the relaxations and the size correction", "known_error": "As it's run here, against 10 measured levels of interstitials (all in Si or Ge), this method was 0.08 eV off on average, or 7% of the gap (18% at worst), where guessing mid-gap is 27% off. Any that it didn't find in the gap (2) count as at its edge. That passed our mark. For impurities of all sorts it missed our pass mark in Ge, since it lacked over a fifth of the levels and it often mistook the change from one guest to another: 29 levels were 24% of the gap off on average, and mostly too high. The tests of the method as it's run here weren't blind: the calculation, and our rules for which values count, were refined after results on those cases had been seen, though nothing was fitted to them. Formation energies were checked only for 8 interstitial 3d metals in Si, and were 0.43 eV (16%) from measured ones on average, and mostly too low.", "formation_energies": "They are VASP's, all lowered by 0.02 eV, which is our DFT code's difference from it on single points at a charge of +1, each with its own elements. That is because VASP's PAW files here are lighter."}, "values": {"host_band_gap_in_HSE06_eV": 0.72, "stable_charges": [2, 1, 0], "further_charges_may_be_stable": true, "transition_levels": [{"charges": "+2/+1", "above_valence_band_eV": 0.05, "below_conduction_band_eV": 0.67}, {"charges": "+1/0", "above_valence_band_eV": 0.39, "below_conduction_band_eV": 0.33}], "formation_energy_with_fermi_level_at_valence_band_top_eV": {"+2": 0.96, "+1": 1.01, "0": 1.4}, "formation_energy_with_fermi_level_in_mid_gap_eV": 1.37, "growth_for_these_energies": {"favours_the_defect": "most", "chemical_potentials_from_elements_at_0_K_eV": {"Ni": 0.0}, "in_equilibrium_with": ["elemental Ni"]}, "unpaired_electrons": {"+2": 2, "+1": 1, "0": 0}}, "bader_charges": {"method": "Bader's partition of r²SCAN+rVV10's density in our DFT code, on VASP's structures and spins, in units of e. They are usually much smaller than formal charges.", "by_the_cell's_charge": {"+2": {"guest": 0.52, "nearest_neighbours": [{"element": "Pb", "count": 2, "mean_charge": 0.92, "in_the_perfect_crystal": 0.96}, {"element": "Se", "count": 4, "mean_charge": -0.89, "in_the_perfect_crystal": -0.96}]}, "+1": {"guest": 0.34, "nearest_neighbours": [{"element": "Pb", "count": 4, "mean_charge": 0.92, "in_the_perfect_crystal": 0.96}, {"element": "Se", "count": 4, "mean_charge": -0.91, "in_the_perfect_crystal": -0.96}]}, "0": {"guest": 0.03, "nearest_neighbours": [{"element": "Pb", "count": 2, "mean_charge": 0.82, "in_the_perfect_crystal": 0.96}, {"element": "Se", "count": 2, "mean_charge": -0.87, "in_the_perfect_crystal": -0.96}]}}}, "second_code": {"method": "Our DFT code repeated the stable states in r²SCAN+rVV10 as single points on VASP's structures and spins, with its own PAW files and its own energies of the elements. It then searched each for a lower electronic state, with the spin free and the atoms held. The structures, the band edges, any change in a larger supercell and any hydrogen-like estimate are taken from the first calculation, so those aren't checked.", "levels_above_valence_band": {"(+2/+1)": {"VASP_eV": 0.05, "dft_eV": 0.06, "difference_as_percent_of_the_gap": 1.8}, "(+1/0)": {"VASP_eV": 0.39, "dft_eV": 0.41, "difference_as_percent_of_the_gap": 3.1}}, "formation_energy_from_the_elements_in_mid_gap": {"VASP_eV": 1.39, "dft_eV": 1.37, "difference_as_percent": -1.3}, "search_by_charge": {"+2": "It found no state more than 0.05 eV lower.", "+1": "It found no state more than 0.05 eV lower.", "0": "It found no state more than 0.05 eV lower."}}, "g0w0": {"method": "Our DFT code ran G₀W₀ from r²SCAN, without spin–orbit coupling, on the host's own cell, with a k-mesh of 4×4×4, and on the defect's closed shells, with the supercell's 54 sites and one k-point. A closed shell's quasiparticle gives the level with the atoms held, and our own code corrects that for the cell's size, taking its charge as a point. VASP's energy of the relaxation that follows is added where an electron leaves, and subtracted where one arrives. A level that takes several electrons at once is the mean of its steps. These levels weren't converged in the cell's size or checked against measurements, and a d or f level can depend strongly on the functional from which G₀W₀ starts.", "host's_gap_eV": 0.86, "levels": {"(+1/0)": {"r²SCAN+rVV10's_level_as_percent_of_HSE06's_gap": 54, "G₀W₀'s_level_above_its_valence_band_eV": 0.6, "as_percent_of_its_gap": 70, "steps": [{"from_charge": 0, "to_charge": 1, "G₀W₀'s_level_with_the_atoms_held_eV": 0.05, "r²SCAN+rVV10's_relaxation_energy_eV": 0.47, "change_in_a_larger_supercell_eV": 0.09}]}}}}, "HSE06": {"method": {"name": "HSE06 supercell at one k-point, with the atoms relaxed from where r²SCAN+rVV10 left them after a search in PBEsol, and corrected for its size, with r²SCAN+rVV10's changes of energy in a larger supercell of 128 atoms at four k-points", "program": "Our DFT code, after the semilocal runs in VASP 6.6.1, with our own scripts for the search, the relaxations and the size correction", "known_error": "As it's run here, against 9 measured levels of interstitials (all in Si or Ge), this method was 0.13 eV off on average, or 12% of the gap (28% at worst), where guessing mid-gap is 26% off. Any that it didn't find in the gap (2) count as at its edge. That missed our pass mark, since it lacked over a fifth of the levels. It gave no value for 1 more. For impurities of all sorts it missed our pass mark in Ge, since it lacked over a fifth of the levels and it often mistook the change from one guest to another: 30 levels were 24% of the gap off on average, and mostly too high. The tests of the method as it's run here weren't blind: the calculation, and our rules for which values count, were refined after results on those cases had been seen, though nothing was fitted to them."}, "values": {"host_band_gap_eV": 0.72, "stable_charges": [1, 0], "further_charges_may_be_stable": true, "transition_levels": [{"charges": "+1/0", "above_valence_band_eV": null, "below_conduction_band_eV": null}]}}, "DD-RSH-CAM": {"method": {"name": "DD-RSH-CAM supercell at one k-point, with the atoms relaxed from where r²SCAN+rVV10 left them after a search in PBEsol, and also from where the other hybrid did, and corrected for its size, with r²SCAN+rVV10's changes of energy in a larger supercell of 128 atoms at four k-points", "program": "Our DFT code, after the semilocal runs in VASP 6.6.1, with our own scripts for the search, the relaxations and the size correction", "known_error": "As it's run here, against 9 measured levels of interstitials (all in Si or Ge), this method was 0.23 eV off on average, or 20% of the gap (54% at worst), and mostly too high, where guessing mid-gap is 26% off. Any that it didn't find in the gap (2) count as at its edge. That missed our pass mark, since it lacked over a fifth of the levels. It gave no value for 1 more. For impurities of all sorts it missed our pass mark in Ge, since it lacked over a fifth of the levels and it often mistook the change from one guest to another: 30 levels were 23% of the gap off on average, and mostly too high. The tests of the method as it's run here weren't blind: the calculation, and our rules for which values count, were refined after results on those cases had been seen, though nothing was fitted to them."}, "values": {"host_band_gap_eV": 0.54, "stable_charges": null, "transition_levels": [{"charges": "+2/+1", "above_valence_band_eV": null, "below_conduction_band_eV": null}, {"charges": "+1/0", "above_valence_band_eV": null, "below_conduction_band_eV": null}]}}}, "agreement": "The functionals r²SCAN+rVV10 and HSE06 agree that this defect can turn positive (a donor level), but not on its charges: in r²SCAN+rVV10 it is stable at a charge of +2, +1 and 0; in HSE06 at +1 and 0. A level counts here however deep it is, and needn't dope the crystal. Further charges may be stable in each. The defect has no settled list of charges in DD-RSH-CAM. No level has a value in two of them. Levels that aren't settled in HSE06 and DD-RSH-CAM are left out of this comparison, and may differ more. These results aren't independent: the hybrids start from r²SCAN+rVV10's structures and spins, or from each other's, and try no other charge, and r²SCAN+rVV10 takes HSE06's band edges.", "formation_energy_from_the_elements_in_mid_gap": {"about": "The guest comes from its element at 0 K, and any atom that it replaces returns to its own, so no compound limits their chemical potentials. The Fermi level is in the middle of HSE06's gap, and each method has its own lowest charge there. The elements have r²SCAN's structures and magnetic orders in each method, but for weak moments and moves worth under 0.05 eV, and any change that r²SCAN found in a larger supercell is added in each. Unless it's noted otherwise, the r²SCAN and rev-vdW-DF2 values are VASP's, shifted by our DFT code's difference from it on single points in r²SCAN. The HSE06 value comes from the same code and supercells as its levels, with no dispersion forces. The rev-vdW-DF2 value comes from single points in VASP on r²SCAN's structures and spins, at each charge within 0.5 eV of the lowest in r²SCAN. HSE06's and rev-vdW-DF2's formation energies haven't been checked against measurements. The charge in mid-gap is +1 in r²SCAN+rVV10, 0 in rev-vdW-DF2.", "r²SCAN+rVV10": {"program": "VASP, shifted towards our DFT code", "charge": 1, "energy_eV": 1.37}, "HSE06": {"no_value": "It isn't settled in this method."}, "rev-vdW-DF2": {"program": "VASP, shifted towards our DFT code", "charge": 0, "energy_eV": 1.31}, "agreement": {"on_the_sign": "they agree", "spread_eV": 0.06, "spread_as_percent_of_the_mean_size": 4}}, "explaining_quantities": {"about": "These are for the first supercell, and the charges that came out stable, except those whose energy is only an estimate. Each functional relaxes from the last one's structure, and stops once it's predicted to gain under 8 meV more (16 in r²SCAN, after its first step), so distances may be a few hundredths of an Å off its own minimum, or still the last one's. One k-point can split bonds that should be equal, by as much as 6% for a soft centre in a narrow gap, and so a splitting of that size doesn't show a real distortion. A guest's move off its site may be false too. Orbitals are Kohn–Sham ones at the supercell's one k-point, which misses the band edges, and count from that functional's own valence-band top with no correction for the cell's charge, so they aren't transition levels. The nearest atoms needn't all be bonded.", "host_band_edges_on_r²SCAN+rVV10's_structure_with_the_mean_potentials_aligned": {"r²SCAN+rVV10": {"valence_band_top_eV": 0.0, "conduction_band_bottom_eV": 0.57}, "HSE06": {"valence_band_top_eV": -0.12, "conduction_band_bottom_eV": 0.6}}, "host_static_permittivity_in_r²SCAN_principal_values": [215.4, 215.4, 215.4], "r²SCAN+rVV10": {"moments_and_shares": "within VASP's atomic spheres", "by_charge": {"+2": {"nearest_atoms_Å": {"Se": [2.44, 2.46, 2.5, 2.53], "Pb": [2.87, 2.93]}, "largest_move_of_a_host_atom_Å": 0.38, "the_cell's_moment_μB": 2, "moment_on_the_guest_μB": 1.22, "highest_filled_orbital": {"eV": -0.37, "percent_on_the_guest": 1}, "lowest_empty_orbital": {"eV": 0.03, "percent_on_the_guest": 65}}, "+1": {"nearest_atoms_Å": {"Se": [2.45, 2.47, 2.54, 2.56], "Pb": [2.85, 2.88, 2.94, 2.96]}, "largest_move_of_a_host_atom_Å": 0.29, "the_cell's_moment_μB": 1, "moment_on_the_guest_μB": 0.79, "highest_filled_orbital": {"eV": -0.08, "percent_on_the_guest": 66}, "lowest_empty_orbital": {"eV": 0.49, "percent_on_the_guest": 66}}, "0": {"no_atom_moved_in_this_functional": true, "nearest_atoms_Å": {"Se": [2.25, 2.26], "Pb": [2.54, 2.54]}, "largest_move_of_a_host_atom_Å": 0.37, "the_cell's_moment_μB": 0, "highest_filled_orbital": {"eV": -0.17, "percent_on_the_guest": 78}, "lowest_empty_orbital": {"eV": 0.91, "percent_on_the_guest": 8}}}}, "HSE06": {"moments_and_shares": "Hirshfeld's and Voronoi's, in our DFT code", "by_charge": {"+1": {"is_settled": false, "nearest_atoms_Å": {"Se": [2.49, 2.51, 2.56, 2.58], "Pb": [2.87, 2.9, 2.94, 2.95]}, "largest_move_of_a_host_atom_Å": 0.29, "the_cell's_moment_μB": 1, "moment_on_the_guest_μB": 0.91, "highest_filled_orbital": {"eV": -0.39, "percent_on_the_guest": 1}, "lowest_empty_orbital": {"eV": 0.99, "percent_on_the_guest": 4}}}}, "DD-RSH-CAM": {"moments_and_shares": "Hirshfeld's and Voronoi's, in our DFT code", "by_charge": {"+2": {"is_settled": false, "nearest_atoms_Å": {"Se": [2.5, 2.5, 2.54, 2.55], "Pb": [2.96, 2.99, 3.08, 3.09]}, "largest_move_of_a_host_atom_Å": 0.42, "the_cell's_moment_μB": 2, "moment_on_the_guest_μB": 1.8, "highest_filled_orbital": {"eV": -0.44, "percent_on_the_guest": 0}, "lowest_empty_orbital": {"eV": 0.75, "percent_on_the_guest": 4}}}}}, "structure": {"host": {"relaxed_in": "r²SCAN+rVV10", "relaxed_by": "our DFT code", "cell": {"a": 6.141}, "sites": [["Pb", "4a", 0, 0, 0], ["Se", "4b", 0.5, 0.5, 0.5]], "starting_structure": "a measured one from the Crystallography Open Database"}, "defect_in_r²SCAN+rVV10": {"supercell_vectors_Å": [[9.211, 0.0, -9.211], [0.0, 9.211, -9.211], [9.211, 9.211, 0.0]], "the_16_nearest_atoms_from_the_guest_by_charge_Å": {"+2": [["Se", -1.53, 1.22, 1.46], ["Se", 1.49, 1.19, -1.56], ["Se", 1.4, -1.59, 1.34], ["Se", -1.38, -1.55, -1.44], ["Pb", 1.75, 1.53, 1.69], ["Pb", -1.74, 1.51, -1.8], ["Pb", -1.7, -1.95, 1.62], ["Pb", 1.66, -1.93, -1.75], ["Pb", -1.55, 4.36, 1.48], ["Pb", 1.53, 4.35, -1.61], ["Se", 1.53, 4.46, 1.47], ["Pb", -1.56, 1.32, 4.54], ["Se", -1.54, 4.47, -1.59], ["Se", 1.53, 1.31, 4.58], ["Pb", -4.6, 1.32, 1.49], ["Se", 4.63, 1.31, 1.47]], "+1": [["Se", -1.48, 1.32, 1.44], ["Se", 1.47, 1.29, -1.51], ["Se", 1.46, -1.52, 1.42], ["Se", -1.45, -1.5, -1.49], ["Pb", 1.68, 1.6, 1.65], ["Pb", -1.68, 1.59, -1.72], ["Pb", -1.66, -1.82, 1.59], ["Pb", 1.62, -1.81, -1.69], ["Pb", -1.54, 4.49, 1.48], ["Pb", 1.52, 4.49, -1.58], ["Pb", -1.55, 1.42, 4.57], ["Pb", -4.62, 1.42, 1.5], ["Pb", 4.6, 1.41, -1.59], ["Se", 1.53, 4.6, 1.5], ["Se", 1.53, 1.42, 4.63], ["Pb", 1.52, -1.65, 4.56]], "0": [["Se", -1.59, 0.13, 1.59], ["Se", 1.6, 0.1, -1.59], ["Pb", -1.79, 0.12, -1.8], ["Pb", 1.8, 0.15, 1.79], ["Pb", -1.46, -2.88, 1.47], ["Pb", 1.48, -2.91, -1.48], ["Se", -1.56, -2.99, -1.57], ["Se", 1.58, -2.99, 1.57], ["Pb", 1.47, 3.12, -1.49], ["Pb", -1.49, 3.15, 1.47], ["Se", -1.56, 3.2, -1.57], ["Se", 1.58, 3.21, 1.57], ["Pb", -1.54, 0.11, 4.65], ["Pb", -4.66, 0.12, 1.54], ["Pb", 1.55, 0.11, -4.65], ["Pb", 4.66, 0.1, -1.54]]}}}, "notes": {"on all the methods": ["Charges from +4 to 0 were calculated, in a supercell of 54 atoms whose images lie 13.0 Å apart. There, at one mean-value k-point, away from Γ, VASP relaxed 97 defect structures with PBEsol, and then, with r²SCAN+rVV10, the best at each charge that the defect held. A relaxation stops, often at its first step in the second functional, once it is predicted to gain under 4 meV more in the first or 8 meV in the second (16 after its first step), and that gain is counted. One that runs out of steps may have up to 50 meV left. The size correction (after Kumagai and Oba) uses a static permittivity of over 200. Of the structures in PBEsol, 72 began from random places, at charges of +2, +1 and 0, and three of these came to no usable end. An earlier best structure at each such charge was also relaxed further in PBEsol, towards a tolerance of 0.2 meV. Where PBEsol left other forms near the best there, the lowest few were relaxed in r²SCAN+rVV10 too. Last, three in PBEsol began from the best structure of a nearby charge. That stage, with its finds carried to nearby charges, lowered the first supercell's own state by 0.12 eV at 0. Since the first supercell's size can decide between close structures, seven more of them, at charges of +2, +1 and 0, were relaxed in r²SCAN+rVV10 in a larger one too. No clearly lower state came of that.", "Only its likeliest places and some random ones were calculated, so a lower one may have been missed.", "A guest that takes a host atom's site, and leaves that atom between the others, can count as this defect too, but the search often misses such forms. The values aren't compared with those of the two as separate defects, which may cost less.", "Only the nearest neighbours are listed, so longer bonds may be left out.", "Every value leaves out spin–orbit coupling, which in r²SCAN+rVV10 narrows the host's gap by 0.54 eV (95%).", "The host was relaxed with its symmetry kept. On a coarser k-mesh that both codes took, VASP's gap with the supercell's PAW files differs from our DFT code's in HSE06 by +0.020 eV (+2.7%), and in DD-RSH-CAM by +0.061 eV (+11.4%). The conduction-band bottom is set by our DFT code's gap, so depths below it from VASP's cells would change by as much against VASP's own.", "DD-RSH-CAM's share of exact exchange comes from the electronic permittivity in r²SCAN, and wasn't made self-consistent. Fitted to the screening in the random-phase approximation on r²SCAN's bands, its inverse range is 1.19 Å⁻¹.", "Spin–orbit coupling closes the host's gap in r²SCAN, or nearly does, and may invert its bands, so that gap's change may understate how far the edges move.", "The search can still miss a lower structure. In 91 settled defects of a random sample, twelve further random starting structures at each charge that they held lowered the least energy at some Fermi level by over 0.1 eV in 11, in r²SCAN's first supercell. The median of those falls was 0.4 eV (17% of the gap), and the largest 1.9 eV. Counting unstable charges too, 27 of 424 states fell by over 0.1 eV. This record's search had one more round than was tested there, and how often that still misses a structure wasn't measured.", "At a charge of 0, the search's last stage replaced its earlier state, for a gain of under 0.5 eV. That earlier state could still be the lower in a larger supercell or a hybrid.", "To scale any error here, 0.1 eV is 14% of this crystal's gap in HSE06. The tests and other runs of ours that the methods' notes cite mostly used earlier builds of the programs."], "on r²SCAN+rVV10": ["Aligned by the mean electrostatic potential, HSE06's valence-band top lies 0.12 eV below r²SCAN+rVV10's, and its conduction-band bottom 0.03 eV above r²SCAN+rVV10's, whose gap is 0.57 eV with the supercell's settings. Unless it is said below, a deep level stays put while those edges move, so its depth changes by that edge's shift.", "With r²SCAN+rVV10, VASP also relaxed the states that are stable or nearly so in a larger supercell, of 128 atoms whose images lie 17.4 Å apart, and corrected them likewise. That changed their energies by +0.07 eV at +2, +0.07 eV at +1 and +0.16 eV at 0. In that cell they and the perfect crystal were last relaxed with four k-points in place of one, which by itself changed their energies by up to 0.03 eV. The results include those changes, while the structures and the relaxation that follows a capture are the first cell's. Any other charge takes the change of the nearest one that was repeated. Counting from the valence-band top, the first cell alone gave (+2/+1) at 0.05 eV; (+1/0) at 0.30 eV. A still larger cell might move the formation energy by up to as much again, either way.", "At a charge of +2, with two unpaired electrons and 70% of the atoms' spin on one Ni, it has 4 Se at 2.44 to 2.53 Å and 2 Pb at 2.87 to 2.93 Å. At a charge of +1, with one unpaired electron and 81% of the atoms' spin on one Ni, it has 4 Se at 2.45 to 2.56 Å and 4 Pb at 2.85 to 2.96 Å. At a charge of 0, it has 2 Se at 2.26 Å and 2 Pb at 2.54 Å.", "At a charge of 0 the defect can capture a hole from the valence-band top, which frees 0.39 eV. Its luminescence isn't settled, since in one parabola the forces would account for under half of the relaxation within the cell (as where a bond forms or breaks, or more rarely where one k-point sets the two states' unlike orientations apart in energy). The atoms then move, by 14.2 amu^½ Å in mass-weighted distance. Any error in HSE06's gap passes into these energies.", "Where Ni has a partly filled d or f shell, its levels are less sure, since r²SCAN misplaces such a shell. No run was made at a negative charge, since the search stops where PBEsol shows no level of the defect's own for more electrons, so such a state isn't ruled out. That near the valence-band top, and at so high a charge, (+2/+1) may not lie in the gap at all, given the error of the correction for the cell's size.", "The level (+2/+1) lies inside r²SCAN's own valence band, and would leave the gap if it moved with that edge to HSE06's.", "The chemical potentials rest on energies at 0 K in r²SCAN+rVV10, by our DFT code, of the elements, the host and any competing phases, each relaxed within its symmetry and searched for lower magnetic states in small cells. Those phases were picked from lists of known and predicted crystals by earlier calculations and learned potentials' estimates, so one may have been missed. Unmeasured cells that seem to be only the host with a little of the guest weren't counted."], "on HSE06": ["Our DFT code then relaxed the perfect cell and three of the defect's structures in HSE06, on the same lattice but without dispersion forces. The perfect cell's atoms hardly moved. The valence-band top is the perfect cell's highest level, moved by HSE06's step from its k-point to the true top, and the gap of 0.7 eV is HSE06's by our DFT code.", "At each structure's end our DFT code searched for a lower electronic state, with the net spin free. The atoms were held in that search, so it can miss a state that is lower only once they have moved. For the states that count it found none more than 0.03 eV lower.", "With r²SCAN+rVV10, VASP also relaxed the states that are stable or nearly so in a larger supercell, of 128 atoms whose images lie 17.4 Å apart, and corrected them likewise. That changed their energies by +0.07 eV at +2, +0.07 eV at +1 and +0.16 eV at 0. In that cell they and the perfect crystal were last relaxed with four k-points in place of one, which by itself changed their energies by up to 0.03 eV. HSE06 wasn't run in that cell, and its energies at those charges are given the same changes. Any other charge takes the change of the nearest one that was repeated.", "As the Fermi level rises through the gap, the defect's charge goes from +1 to 0. (+1/0) isn't settled: at a charge of 0, a further electron may well be held like the one before it, but this method can't show by how much. It isn't known whether the defect can turn negative.", "Counting from the valence-band top, the study from r²SCAN+rVV10's energies, in the same gap, has (+2/+1) at 0.05 eV; (+1/0) at 0.39 eV.", "At a charge of +1, with one unpaired electron and 90% of the atoms' spin on one Ni, it has 4 Se at 2.49 to 2.58 Å and 4 Pb at 2.87 to 2.95 Å.", "At a charge of 0 it can rearrange, but the best such structure that was found misses being stable by 0.14 eV where it comes nearest: it has 2 Se at 2.26 Å and 2 Pb at 2.55 Å.", "The defect's own relaxation in HSE06 gained 0.02 eV at +2, 0.02 eV at +1 and 0.01 eV at 0.", "Where Ni has a partly filled d or f shell, its levels are less sure, since its starting structures and spins come from semilocal functionals, and a hybrid too can misplace such a shell.", "These further numbers aren't settled. By HSE06's own states, at +2, +1 and 0, (+1/0) lies 0.13 eV inside the conduction band."], "on DD-RSH-CAM": ["Our DFT code then relaxed the perfect cell and four of the defect's structures in DD-RSH-CAM, on the same lattice but without dispersion forces. The perfect cell's atoms hardly moved. The valence-band top is the perfect cell's highest level, moved by DD-RSH-CAM's step from its k-point to the true top, and the gap of 0.5 eV is DD-RSH-CAM's by our DFT code. DD-RSH-CAM's share of exact exchange falls from 100% at short range to 6% at long range, which is the inverse of the crystal's electronic permittivity, and is half way between at 0.4 Å.", "At each structure's end our DFT code searched for a lower electronic state, with the net spin free. The atoms were held in that search, so it can miss a state that is lower only once they have moved. At a charge of 0 the state that counts is that search's, with two unpaired electrons, and lies 1.07 eV below the state with no net spin from which the search began, which is part of its gain on relaxing.", "At a charge of 0 the defect was also relaxed from the structure and spin that it has in HSE06, which gave no clearly lower state that it holds tightly.", "With r²SCAN+rVV10, VASP also relaxed the states that are stable or nearly so in a larger supercell, of 128 atoms whose images lie 17.4 Å apart, and corrected them likewise. That changed their energies by +0.07 eV at +2, +0.07 eV at +1 and +0.16 eV at 0. In that cell they and the perfect crystal were last relaxed with four k-points in place of one, which by itself changed their energies by up to 0.03 eV. DD-RSH-CAM wasn't run in that cell, and its energies at those charges are given the same changes. Any other charge takes the change of the nearest one that was repeated.", "As the Fermi level rises through the gap, the defect's charge seems to go from +2 to +1, then 0. (+2/+1) isn't settled: at a charge of +1, a further electron may well be held like the one before it, but this method can't show by how much. (+1/0) isn't settled: at a charge of +1, a further electron may well be held like the one before it, but this method can't show by how much. It isn't known whether the defect can turn negative.", "Counting from the valence-band top, the study from r²SCAN+rVV10's energies, in HSE06's gap of 0.7 eV, has (+2/+1) at 0.05 eV; (+1/0) at 0.39 eV. That puts (+2/+1) 0.67 eV and (+1/0) 0.33 eV below HSE06's conduction-band bottom.", "At a charge of +2, with two unpaired electrons and 90% of the atoms' spin on one Ni, it has 4 Se at 2.50 to 2.55 Å and 2 Pb at 2.96 to 2.99 Å.", "The defect's own relaxation in DD-RSH-CAM gained 0.08 eV at +2, 0.07 eV at +1 and 1.11 eV at 0.", "Where Ni has a partly filled d or f shell, its levels are less sure, since its starting structures and spins come from semilocal functionals, and a hybrid too can misplace such a shell.", "These further numbers aren't settled. By DD-RSH-CAM's own states, at +2, +1 and 0, (+2/+1) lies 0.22 eV inside the conduction band, and (+1/0) lies 0.25 eV inside the conduction band. The energy of so spread an electron depends on the cell. At its one k-point, the perfect crystal's lowest empty level lies 0.36 eV above the conduction-band bottom, and the electron gains up to 0.10 eV by exchange with itself."]}, "run_times": ["HSE06 single point, with a search for lower states, in our DFT code (54 atoms): 352 s on 8 vCPUs (AMD EPYC).", "HSE06 relaxation, with a search for lower states, in our DFT code, 4 runs (54 to 55 atoms): 225 to 1,919 s each on 8 vCPUs (Intel Xeon).", "HSE06 band edges of the host in our DFT code (2 atoms): 8 s on 16 vCPUs (AMD EPYC).", "DD-RSH-CAM single point, with a search for lower states, in our DFT code (54 atoms): 662 s on 8 vCPUs (Intel Xeon).", "DD-RSH-CAM relaxation, with a search for lower states, in our DFT code, 5 runs (54 to 55 atoms): 717 to 15,574 s each on 8 vCPUs (Intel Xeon).", "DD-RSH-CAM band edges of the host in our DFT code (2 atoms): 8 s on 16 vCPUs (AMD EPYC).", "HSE06 single point of a reference in our DFT code (1 atoms): 94 s on 8 vCPUs (AMD EPYC).", "r²SCAN+rVV10 single point, with a search for lower states, in our DFT code, 4 runs (54 to 55 atoms): 171 to 550 s each on 8 vCPUs (Intel Xeon).", "r²SCAN+rVV10 single point of a reference in our DFT code (1 atoms): 5 s on 8 vCPUs (AMD EPYC).", "G₀W₀ of the host in our DFT code (2 atoms): 21 s on 16 vCPUs (Intel Xeon).", "G₀W₀ of a doped supercell in our DFT code (55 atoms): 114 s on 16 vCPUs (Intel Xeon)."]}